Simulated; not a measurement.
{"formula": "SnS2", "space_group": "P6_3mc", "property": "point defect", "of": {"defect": "interstitial S"}, "method": {"name": "r²SCAN+rVV10 supercell at one k-point, searched from several starting structures in PBEsol, corrected for its size, and set against HSE06's band edges", "program": "VASP 6.6.1, with our DFT code for the band edges and the permittivity, and pydefect 0.10.1 for the correction", "known_error": "This sort of defect wasn't checked systematically, but donors' levels deeper than 0.1 eV were 0.4 eV from measured ones on average, and anion vacancies' 0.6 eV; formation energies were 0.5 eV off for Schottky and Frenkel pairs, nearly all in halides, and a like calculation of neutral oxygen vacancies was 0.8 eV off."}, "notes": ["Charges from +4 to −2 were calculated, in a supercell of 54 atoms whose images lie 11.0 Å apart. There, at one mean-value k-point, away from Γ, VASP relaxed 26 defect structures with PBEsol, and then, with r²SCAN+rVV10, the best at each charge that the defect held. A relaxation stops, often at its first step in the second functional, once it is predicted to gain under 4 meV more in the first or 8 meV in the second, and that gain is counted. One that runs out of steps may have up to 50 meV left. The size correction (after Kumagai and Oba) uses a static permittivity of 5.5 to 16.8 by axis.", "The remaining notes are on the crystal's structure and ground state.", "The gap in r²SCAN+rVV10 is typically 20 to 30% too narrow, by our tests."], "caution": "Some of these results are doubtful; see the notes after them.", "structure": {"cell": {"a": 3.661, "c": 11.943}, "sites": [["Sn", "2b", "1/3", "2/3", 0], ["S", "2a", 0, 0, 0.1227], ["S", "2b", "1/3", "2/3", 0.3774]], "relaxed_in": "r²SCAN+rVV10", "starting_structure": "a calculated one from the Materials Project"}, "values": {"host_band_gap_eV": 2.15, "stable_charges": [4, 3, 2, 0], "further_charges_may_be_stable": true, "transition_levels": [{"charges": "+4/+3", "above_valence_band_eV": 0.61, "below_conduction_band_eV": 1.54}, {"charges": "+3/+2", "above_valence_band_eV": 0.8, "below_conduction_band_eV": 1.35}, {"charges": "+2/0", "above_valence_band_eV": 1.13, "below_conduction_band_eV": 1.02}], "formation_energy_with_fermi_level_at_valence_band_top_eV": {"+4": -2.37, "+3": -1.76, "+2": -0.95, "+1": 0.31, "0": 1.3}, "formation_energy_with_fermi_level_in_mid_gap_eV": 1.2, "growth_for_these_energies": {"favours_the_defect": "most", "chemical_potentials_from_elements_at_0_K_eV": {"S": 0.0}, "in_equilibrium_with": ["elemental S"]}, "opposite_growth": {"chemical_potentials_from_elements_at_0_K_eV": {"S": -0.52}, "in_equilibrium_with": ["solid Sn₂S₃ from the Materials Project"], "adds_to_formation_energy_eV": 0.52}, "unpaired_electrons": {"+4": 0, "+3": 1, "+2": 0, "0": 0}, "capture_of_a_carrier": {"charge_before": 1, "captures": "electron", "zero_phonon_line_eV": 1.17, "relaxation_energy_eV": 0.45, "mean_phonon_energy_meV": 28, "huang_rhys_factor": 16.2, "classical_barrier_to_nonradiative_capture_eV": 0.28, "emission_peak_if_radiative_eV": 0.72, "emission_width_at_300_K_eV": 0.38}}, "ground_state": {"method": "r²SCAN+rVV10", "program": "our DFT code", "energy_above_hull_meV_per_atom": 0, "magnetic_order": "none"}, "notes_on_the_results": {"notes": ["Aligned by the mean electrostatic potential, HSE06's valence-band top lies 0.39 eV below r²SCAN+rVV10's, and its conduction-band bottom 0.19 eV above r²SCAN+rVV10's, whose gap is 1.57 eV with the supercell's settings. These values leave out spin–orbit coupling, which hardly changes the ground state's gap. Unless it is said below, a deep level stays put while those edges move, so its depth changes by that edge's shift.", "The level (+2/0) takes more than one electron at once (negative U), and there the charge +1 lies 0.14 eV higher.", "At a charge of 0, it has 1 S at 1.98 Å, and one S atom has moved 1.1 Å away from it. At a charge of +2, it has 2 S at 2.05 to 2.08 Å, and one S atom has moved 0.9 Å off its site. At a charge of +3, with one unpaired electron and 37% of the atoms' spin on one S, it has 2 S at 2.02 Å. At a charge of +4, it has 3 S at 2.01 to 2.22 Å.", "At a charge of +1 the defect can capture an electron from the conduction-band bottom, which frees 1.17 eV. The atoms then move, by 5.4 amu^½ Å in mass-weighted distance, and give 0.45 eV to phonons, so the emission peaks at 0.72 eV. Of that relaxation, 0.12 eV is the correction for the cell's size, mostly for the ions' polarisation beyond it. The motion and its forces are only those within the cell. By the forces that set off that motion, the phonons' mean energy is 28 meV, and so the Huang–Rhys factor is 16. That makes the band 0.26 eV wide at half its height in the cold, and 0.38 eV at 300 K. The two states' parabolas cross 0.28 eV up, which is the classical barrier to capture without light. Any error in HSE06's gap passes into these energies. This capture is at the level (+1/0), 0.99 eV above the valence-band top and 1.17 eV below the conduction-band bottom. That isn't among the levels above, since the state at a charge of +1 misses being stable by 0.14 eV where it comes nearest. In that state, with one unpaired electron and 41% of the atoms' spin on one S, it has 1 S at 1.99 Å, and one S atom has moved 0.9 Å away from it. Stiff modes rule the phonons' mean energy, so the Huang–Rhys factor is a lower bound. In our tests in GaN, this method's emission peaks were 0.15 to 0.9 eV too low.", "The search stops at a charge of +4, though the defect has more electrons to lose. So a level may be missing, and the formation energy too high where the Fermi level is low.", "With the Fermi level less than 0.59 eV above the valence-band top its energy is below zero, so it would form until it had pushed the Fermi level back.", "The charge +3 is stable by only 0.09 eV, which is within this method's error, so it may not be stable at all. Each charge's spin was chosen in PBEsol, at a k-point that splits degenerate levels, so a higher one may be the true one. Only its likeliest places were calculated, so a lower one may have been missed. Only the nearest neighbours are listed, so longer bonds may be left out."]}, "run_times": {"this_property": ["Our DFT code, r²SCAN single point, 2 runs (6 atoms): 9 s (98 k-points) and 13 s (400 k-points) on 4 vCPUs (Intel Xeon).", "Our DFT code, r²SCAN single point with band energies, 4 runs (6 atoms): from 7 s (192 k-points, bands at 4 k-points) to 19 s (98 k-points, bands at 64 k-points) on 4 vCPUs, summing to 45 s.", "Our DFT code, HSE06 single point with band energies (6 atoms, 98 k-points, bands at 4 k-points): 38 s on 16 vCPUs (AMD EPYC).", "Our DFT code, r²SCAN DFPT Γ-point phonons, permittivity and Born charges with their ground state (6 atoms, 192 k-points, further k-points of its own for the field's response): 18 s on 16 vCPUs (AMD EPYC).", "pydefect, finite-size charge corrections, 25 runs: 2 to 3 s each on 4 vCPUs (AMD EPYC), summing to 60 s.", "Its runs, timed or not, include those on the perfect crystal, and any on an element, but not those behind its hull of competing phases."]}}